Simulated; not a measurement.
{"formula": "AlVO4", "space_group": "C2/m", "property": "point defect", "of": {"defect": "V vacancy"}, "method": {"name": "HSE06 supercell at one k-point, with the atoms held where r²SCAN left them after a search in PBEsol, and corrected for its size", "program": "VASP 6.6.1, with our DFT code for the band gap and the permittivities, and pydefect 0.10.1 for the correction"}, "notes": ["Charges from +3 to −5 were calculated, in a supercell of 96 atoms whose images lie 9.6 Å apart. There, at one mean-value k-point, away from Γ, VASP relaxed 70 defect structures with PBEsol, and then, with r²SCAN, the best at each charge that the defect held. A relaxation stops, often at its first step in the second functional, once it is predicted to gain under 4 meV more in the first or 8 meV in the second, and that gain is counted. One that runs out of steps may have up to 50 meV left. The size correction (after Kumagai and Oba) uses a static permittivity of 11 to 32 by axis.", "At a charge of −3 or above, the vacancy's holes can bond the anions around it in many ways. So further starting structures brought those anions together, or moved one towards the empty site. The most promising new structures, if any, were also relaxed in r²SCAN, and count where it finds them clearly lower. A still lower one isn't ruled out.", "Each charge's spin was chosen at a k-point that splits degenerate levels, and in PBEsol unless another came close there, so a higher one may be the true one. Only the nearest neighbours are listed, so longer bonds may be left out.", "In such a compound of V, HSE06's gap may be too wide as well as too narrow, and the levels' depths err with it.", "The remaining notes are on the crystal's structure and ground state.", "In our tests on thirteen oxides of pentavalent V, the gap in r²SCAN was from 13% narrower than the measured one to 30% wider, and more often wider."], "caution": "Some of these results are doubtful; see the notes after them.", "structure": {"cell": {"a": 11.665, "b": 3.601, "c": 6.372, "beta": 107.87}, "sites": [["Al", "4i", 0.2053, 0, 0.3179], ["V", "4i", 0.1012, 0, 0.7386], ["O", "4i", 0.0515, 0, 0.3465], ["O", "4i", 0.1405, 0, 0.0088], ["O", "4i", 0.2616, 0, 0.6476], ["O", "4i", 0.3667, 0, 0.3027]], "relaxed_in": "r²SCAN", "starting_structure": "a calculated one from the Alexandria database"}, "values": {"host_band_gap_eV": 3.87, "stable_charges": null, "transition_levels": [{"charges": "+2/0", "above_valence_band_eV": null, "below_conduction_band_eV": null}, {"charges": "0/-1", "above_valence_band_eV": 1.81, "below_conduction_band_eV": 2.07}, {"charges": "-1/-2", "above_valence_band_eV": null, "below_conduction_band_eV": null}, {"charges": "-2/-4", "above_valence_band_eV": null, "below_conduction_band_eV": null}]}, "ground_state": {"method": "r²SCAN", "program": "our DFT code", "energy_above_hull_meV_per_atom": 11, "magnetic_order": "none"}, "notes_on_the_results": {"notes": ["VASP then ran HSE06 on eight of the defect's structures and on the perfect cell, with the atoms held. Those are the states that were stable in r²SCAN or might become so, and the hybrid hasn't tested any other charge. The valence-band top is the perfect cell's highest level, moved by r²SCAN's step from its k-point to the true top, and the gap of 3.9 eV is HSE06's by our DFT code.", "The study in r²SCAN has these doubts. At a charge of +2, but for the move of the valence-band top to HSE06's, holes are bound hardly more deeply than in the perfect crystal, if at all, and may lie on the host. So that charge isn't counted. The closed shell at a charge of +1 came out unstable beside a stable open one, from whose structure it wasn't started. So a lower form or spin of it may have been missed, and its energy and levels aren't settled. The closed shell at a charge of −3 came out unstable beside a stable open one, from whose structure it wasn't started. So a lower form or spin of it may have been missed, and its energy and levels aren't settled. With the Fermi level at the conduction-band bottom, Al on V's site and a distant vacancy of Al together may cost less, so there this vacancy may turn into such a pair. Whether a charge more positive than +1 is stable isn't known, since that turns on an energy that this method can't give. The hybrid ran only on its structures, so a level beside a charge of +2, +1 and −3 isn't settled here either.", "A hybrid can put a charge's structures and spins in another order than r²SCAN does, and tends to favour bonds between anions. So any other one that r²SCAN had relaxed was to be repeated too, if by r²SCAN's differences of energy it would come within 0.2 eV of being stable in HSE06, within 0.5 eV at a charge that HSE06 hadn't yet run, or within 0.8 eV where it has more such bonds than r²SCAN's choice. That added two runs, at a charge of +2 and −1, but none of them changes the stable states.", "The level (+2/0) isn't settled, and came out 1.47 eV above the valence-band top and 2.40 eV below the conduction-band bottom. It takes more than one electron at once (negative U), and there the charge +1 lies 0.33 eV higher. (0/−1) lies 1.81 eV above the valence-band top and 2.07 eV below the conduction-band bottom.", "At a charge of −4, with one unpaired electron and 91% of the atoms' spin on one O, its 4 nearest O (at first 1.64 to 1.87 Å away) move about 0.1 Å outwards. At a charge of −2, with one unpaired electron and 69% of the atoms' spin on one O, one O atom nearby moves 1.5 Å, and then has 1 O at 1.35 Å. At a charge of −1, with two unpaired electrons and 92% of the atoms' spin on two O, one O atom nearby moves 1.3 Å, and then has 1 O at 1.23 Å. At a charge of 0, with one unpaired electron and 81% of the atoms' spin on two O, one O atom nearby moves 1.8 Å, into the empty site, and then has 2 O at 1.33 to 1.38 Å. At a charge of +2, with one unpaired electron and 86% of the atoms' spin on three O, one O atom nearby moves 1.4 Å, and then has 1 O at 1.30 Å, while 2 other O atoms move 0.9 Å, and 4 atoms have between them formed 2 O–O bonds of 1.23 to 1.30 Å.", "At a charge of +2, HSE06 leaves a force of 2.3 eV/Å, net of any in the perfect cell, on an atom, so that state might gain up to some tenths of an eV by relaxing.", "Separate calculations, on this crystal or similar ones, suggest that, at a charge of −3, −4 or −5, the vacancy may have a lower structure than this search found, in which an atom of another element has left its own site for the empty one. So the values that this is estimated to change most aren't given, and others may be off by some tenths of an eV. The other values and notes are for the structures that were found, which may persist behind a barrier that wasn't calculated.", "The remaining notes are on the crystal's structure and ground state.", "The crystal lies 11 meV per atom above another structure of this formula, one from the Materials Project in space group P-1."], "on_the_method": {"known_error": "This sort of defect wasn't checked systematically, but donors' levels deeper than 0.1 eV were 0.3 eV from measured ones on average, and anion vacancies' 0.5 eV."}}, "run_times": {"this_property": ["Our DFT code, r²SCAN single point (12 atoms, 80 k-points): 7 s on 4 vCPUs (Intel Xeon).", "Our DFT code, HSE06 single point with band energies (12 atoms, 80 k-points, bands at 8 k-points): 76 s on 16 vCPUs (Intel Xeon).", "Our DFT code, r²SCAN single point with band energies (12 atoms, 196 k-points, bands at 4 k-points): 13 s on 4 vCPUs (Intel Xeon).", "Our DFT code, r²SCAN DFPT Γ-point phonons, permittivity and Born charges with their ground state (12 atoms, 120 k-points, further k-points of its own for the field's response): 20 s on 16 vCPUs (AMD EPYC).", "pydefect, finite-size charge corrections, 89 runs: 2 to 4 s each on 4 vCPUs, summing to 4.1 min.", "Its runs, timed or not, include those on the perfect crystal, and the semilocal search for the defect's structures."]}}